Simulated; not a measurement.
{"formula": "Ba2P2O7", "space_group": "Amm2", "property": "orbital make-up of the electronic states", "method": {"name": "r²SCAN, with Löwdin's projections of the states", "program": "our DFT code", "known_error": "In our tests on 61 crystals, our DFT code and VASP agreed within 0.05 eV on a centre and 1 point on a share nine times in ten, but another choice of orbitals often changes a share by 10 to 60% of itself, and typically moves a centre by 0.1 eV, or by 0.3 for an early metal's d and 0.7 for a metal's p."}, "notes": ["Our DFT code projects the states on free atoms' orbitals, made orthogonal by Löwdin's method, and our own script averages over energy, so counts and shares are approximate.", "A shell's centre is the mean energy of the middle 80% of its filled states, over all its element's atoms, and its marks are the means around their 10% and 90% points. Its count includes its share of the bonds, so a formally empty shell has one too.", "What a shell has below the lowest energy that is counted, as in the 2s bands of N, O and F, is left out, so its count can be short.", "Energies are from the valence-band top, and states are counted down to −12 eV, or −17 for Ba 5p. A shell may have gaps between its marks, so its centre is a mean and needn't be a level. Weight in a distant band can pull a mark far out, and the centre too.", "The shares of the highest filled and the lowest empty state are means over any states that are degenerate with them. Those within 0.3 eV can differ, since a flatter band nearby can outweigh that state.", "The empty d shell of Ba is projected on for the shares, and not for the counts.", "The d shell of Ba is wide enough to take in part of the neighbours' states, so its weight in the filled states can be too high.", "These states are calculated without spin–orbit coupling, which would split Ba 5p.", "The remaining notes are on the crystal's structure and ground state.", "The gap in r²SCAN is typically 20 to 30% too narrow, by our tests."], "caution": "Some of these results are doubtful; see the notes after them.", "structure": {"cell": {"a": 7.193, "b": 15.966, "c": 9.45}, "sites": [["Ba", "2a", 0, 0, 0], ["Ba", "2b", 0.5, 0, 0.317], ["Ba", "4d", 0, 0.1902, 0.4196], ["Ba", "4e", 0.5, 0.1459, 0.7466], ["P", "4c", 0.2163, 0, 0.5977], ["P", "8f", 0.2794, 0.1695, 0.1198], ["O", "2a", 0, 0, 0.5588], ["O", "4c", 0.2445, 0, 0.757], ["O", "4e", 0.5, 0.1747, 0.1598], ["O", "8f", 0.2033, 0.2509, 0.1785], ["O", "8f", 0.211, 0.0926, 0.1983], ["O", "8f", 0.2563, 0.1622, 0.961], ["O", "8f", 0.2895, 0.0792, 0.5273]], "relaxed_in": "r²SCAN", "starting_structure": "a calculated one from the Alexandria database"}, "values": {"filled_shells": {"Ba 5p": {"electrons_per_atom": 6.0, "centre_eV": -10.28, "lower_mark_eV": -10.6, "upper_mark_eV": -9.2}, "P 3p": {"electrons_per_atom": 1.1, "centre_eV": -4.96, "lower_mark_eV": -9.7, "upper_mark_eV": -2.5}, "O 2p": {"electrons_per_atom": 5.1, "centre_eV": -2.53, "lower_mark_eV": -6.2, "upper_mark_eV": -0.5}}, "shares_within_0.3_eV_of_the_valence_band_top_percent": {"O 2p": 97, "Ba 5d": 1, "the rest": 1}, "shares_within_0.3_eV_of_the_conduction_band_bottom_percent": {"Ba 5d": 39, "O 2p": 4, "P 3p": 1, "the rest": 55}, "shares_of_the_highest_filled_state_percent": {"O 2p": 99, "the rest": 1}, "shares_of_the_lowest_empty_state_percent": {"Ba 5d": 29, "O 2p": 3, "P 3p": 1, "the rest": 68}}, "ground_state": {"method": "r²SCAN", "program": "our DFT code", "energy_above_hull_meV_per_atom": 38, "magnetic_order": "none"}, "notes_on_the_results": {"notes": ["The highest energy at which Ba 5p holds most of the states is −9.92 eV, with no empty range between that and the next filled states.", "The rest of the states lies in shells that aren't named, such as most elements' outer s, or in no orbital, as between the atoms. At the conduction-band bottom it is so large that the named shells are a poor description. Most metals' empty p shells aren't projected on, so their neighbours' counts and shares take in part of that weight.", "The remaining notes are on the crystal's structure and ground state.", "The crystal's relaxation moved far from the starting structure.", "The crystal lies 38 meV per atom above another structure of this formula, a measured one (COD 2228584) in space group Pnma."]}, "run_times": {"this_property": ["Our DFT code, r²SCAN single point with density of states, 2 runs (33 atoms, 36 k-points, 392-point k-mesh for the density of states): 2.2 to 2.3 min each on 16 vCPUs (AMD EPYC).", "Of these, the runs added for the analysis of the shells (methods run: r²SCAN) used 37 vCPU-minutes.", "Of these, the runs added for the analysis of the band edges (methods run: r²SCAN) used 35 vCPU-minutes.", "A calculation may also rest on runs that weren't added for it."]}}